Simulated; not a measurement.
{"formula": "C4H4N4Cl2", "space_group": "P2_1/c", "property": "relaxed structure and formation energy", "method": {"name": "r²SCAN+rVV10", "program": "dft", "known_error": "On molecular and organic crystals with hydrogen in our tests, none with a Hubbard U, it put 14 formation energies 0.1 eV per atom below their measured enthalpies, and made volumes 5% too small, on average. Its competing phases and elements may have used any of our builds. Put on one zero, their energies agreed within 0.13 meV per atom in nine of ten, but about one magnetic run in fifty ended in another state."}, "notes": ["The hull is built from a list of measured and predicted phases of these elements, in the same method. Most of those were relaxed by a learned potential and then loosely by DFT, which in a few left the potential's cell as it was.", "The formation energy leaves out zero-point energy, which matters with so much hydrogen, and in our tests those of compounds rich in N–H bonds lay 0.06 to 0.19 eV per atom below their measured enthalpies.", "The cohesive energy is relative to free atoms, and not to free molecules.", "An organic compound can lie far above the hull and still keep, since its bonds change only over high barriers.", "A label such as C1 counts that element's sites, in the structure's order.", "The formation energy is relative to graphite, H₂ molecules, N₂ molecules and Cl₂ molecules.", "Our list of phases has no other structure of this formula, so none was compared.", "In a crystal of molecules, the gap in r²SCAN+rVV10 was typically 35 to 45% narrower than by G₀W₀ in our tests."], "structure": {"cell": {"a": 3.617, "b": 14.491, "c": 6.559, "beta": 112.58}, "sites": [["C", "4e", 0.0898, 0.0563, 0.1814], ["C", "4e", 0.1743, 0.5812, 0.5321], ["H", "4e", -0.0086, 0.1618, 0.358], ["H", "4e", 0.3485, 0.0831, 0.5091], ["N", "4e", 0.1922, 0.1131, 0.36], ["N", "4e", 0.2605, 0.5273, 0.705], ["Cl", "4e", 0.3973, 0.6894, 0.5739]], "relaxed_in": "r²SCAN+rVV10", "before_relaxation": {"source": "a measured one from the Crystallography Open Database", "space_group": "P2_1/c", "cell": {"a": 3.758, "b": 14.55, "c": 6.636, "beta": 112.59}, "sites": [["C", "4e", 0.0799, 0.0545, 0.1801], ["C", "4e", 0.1684, 0.58, 0.5281], ["H", "4e", 0.012, 0.1508, 0.354], ["H", "4e", 0.31, 0.0828, 0.491], ["N", "4e", 0.1731, 0.1096, 0.3591], ["N", "4e", 0.2516, 0.5283, 0.7038], ["Cl", "4e", 0.3879, 0.6872, 0.5675]]}}, "values": {"formation_energy_eV_per_atom": -0.152, "energy_above_hull_meV_per_atom": 189, "cohesive_energy_eV_per_atom": 4.58, "band_gap_eV": 2.11, "gap_is_direct": false, "least_direct_gap_eV": 2.23, "density_g_per_cm3": 1.87, "volume_Å3_per_atom": 11.34, "magnetic_order": "none", "dimensions_of_bonding": 0, "is_polar": false, "nearest_neighbours_Å": {"H–N": 1.01, "C–N": 1.31, "C–Cl": 1.74}, "neighbours": {"C1": "2 N at 1.34 and 1.36 Å and 1 C at 1.41 Å", "C2": "1 N at 1.31 Å, 1 C at 1.41 Å (N–C–C 124°) and 1 Cl at 1.74 Å", "H1": "1 N at 1.01 Å, facing 1 Cl at 2.70 Å (N–H···Cl 167°)", "H2": "1 N at 1.02 Å, facing 1 N at 2.03 Å (N–H···N 171°)", "N1": "2 H at 1.01 and 1.02 Å (116° apart) and 1 C at 1.36 Å", "N2": "2 C at 1.31 and 1.34 Å (119° apart)", "Cl": "1 C at 1.74 Å"}, "lowest_mixture_of_other_formulas": [{"formula": "NH4Cl", "space_group": "P-43m", "share_of_atoms": 0.429, "formation_energy_eV_per_atom": -0.706, "structure_is_from": "the Materials Project"}, {"formula": "C", "share_of_atoms": 0.262}, {"formula": "N2", "space_group": "P4_2/mnm", "share_of_atoms": 0.214, "formation_energy_eV_per_atom": -0.047, "structure_is_from": "the Materials Project"}, {"formula": "C2Cl6", "space_group": "Pnma", "share_of_atoms": 0.095, "formation_energy_eV_per_atom": -0.301, "structure_is_from": "the Materials Project"}], "energy_above_that_mixture_meV_per_atom": 189}, "measured": ["The calculation began from the structure of COD 2007436 (doi:10.1107/S0108270198001152).", "Measured: volume 11.97 Å³/atom (293 K, diffraction)."], "notes_on_the_results": {"notes": ["DFT reaches this structure both by itself and after a learned potential has taken the relaxation's first steps. No distortion of lower symmetry was looked for, except any that an order of spins or orbitals brings, so the crystal may be unstable against one.", "Its volume ends 5% smaller than in the measured structure from which it began. The calculation leaves out thermal and zero-point expansion.", "The strongest bonds, judged by their lengths, form separate C₄H₄N₄Cl₂ groups, and the shortest contact between those is H–N at 2.03 Å. Between atoms other than H it is N–N at 3.04 Å.", "No moments survive from a start with parallel spins.", "The band gap is indirect, from the zone-boundary point k = (0, 0.5, 0.5) to the zone-boundary point k = (0.5, 0, −0.5). The least direct gap lies at Γ. Here k is in the reciprocal axes of the conventional cell."]}, "run_times": {"relaxation_and_ground_state": ["The learned potential PET-MAD, first guess at the structure, which DFT may not use (28 atoms): 23 s on 4 vCPUs (AMD EPYC).", "r²SCAN+rVV10 single point, 2 runs (28 atoms, 30 k-points, spin-polarised): 9 to 10 s each on 16 vCPUs (AMD EPYC).", "r²SCAN+rVV10 relaxation, 5 runs (28 atoms): from 8 s (120 k-points, 2 steps) to 17 s (30 k-points, 13 steps) on 16 vCPUs (AMD EPYC), summing to 60 s.", "r²SCAN+rVV10 single point with band energies, 3 runs (28 atoms, 30 k-points): from 6 s (bands at 10 k-points) to 13 s (bands at 94 k-points) on 16 vCPUs (AMD EPYC), summing to 26 s.", "Together these used 30 vCPU-minutes."]}}